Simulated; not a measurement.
{"formula": "Ti4FeRh5", "space_group": "P4/mmm", "property": "Bader charges", "method": {"name": "r²SCAN, with Bader's analysis of the density", "program": "our DFT code", "known_error": "In our tests on over 100 crystals, our DFT code's and VASP's mean charges of an element differed by 0.01 e in the median, and by about 0.3 e at most, in perchlorates, where our DFT code's match a calculation with all the electrons."}, "notes": ["Sites are numbered by element in the order of the structure's list, and are given only where an element's atoms differ by 0.05 e or more.", "A Bader charge is not an oxidation state: in a salt it's usually smaller, and in an alloy it also counts how the atoms share the space.", "Our own script averages the atoms' charges, and gives any maximum of the density on a bond between two like atoms of a non-metal or metalloid to those atoms.", "Electrons between the atoms, as in an electride, count as an atom's unless the density has a maximum there.", "The remaining notes are on the crystal's structure and ground state.", "r²SCAN puts the magnetic metals Cr, Fe and Co too low in energy beside many of their compounds, so one that has been made can seem unstable, most of all where that element is among its competing phases.", "r²SCAN can give a metal moments that are too large, or that the real one lacks, and can choose the wrong order."], "caution": "The crystal's structure or ground state is in some doubt; see the notes after the results.", "structure": {"cell": {"a": 3.155, "c": 14.52}, "sites": [["Ti", "2g", 0, 0, 0.1876], ["Ti", "2g", 0, 0, 0.3972], ["Fe", "1a", 0, 0, 0], ["Rh", "1d", 0.5, 0.5, 0.5], ["Rh", "2h", 0.5, 0.5, 0.0971], ["Rh", "2h", 0.5, 0.5, 0.2966]], "relaxed_in": "r²SCAN", "starting_structure": "a calculated one from the Alexandria database"}, "values": {"mean_charges_e": {"Ti": 1.48, "Fe": 0.46, "Rh": -1.27}, "charges_of_unlike_sites_e": {"Rh1": -1.45, "Rh2": -1.07, "Rh3": -1.39}, "mean_basin_volumes_Å3": {"Ti": 9.4, "Fe": 11.1, "Rh": 19.2}}, "ground_state": {"method": "r²SCAN", "program": "our DFT code", "energy_above_hull_meV_per_atom": 69, "magnetic_order": "ferromagnetic", "kind_of_order_is_decided_in_this_method": false}, "notes_on_the_results": {"notes": ["The remaining notes are on the crystal's structure and ground state.", "The magnetic order is undecided, since the lowest states are too close to rank with confidence."]}, "run_times": {"this_property": ["Our DFT code, r²SCAN single point with Bader charges (10 atoms, 676 k-points, spin-polarised): 26 s on 16 vCPUs (AMD EPYC)."]}}